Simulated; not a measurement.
{"formula": "La6Pd13Zn4", "space_group": "Im-3m", "property": "dilute substitutional solute", "of": {"solute": "Ga"}, "method": {"name": "r²SCAN supercell, relaxed in a fixed cell and corrected for its strain", "program": "dft", "known_error": "In pure non-magnetic metals, plain r²SCAN missed 22 measured heats of solution by 0.13 eV on average and up to 0.5, 32 changes of volume by 0.6 Å³ and up to 3.8, with transition metals' the worst, and 18 bindings with a vacancy by 0.07 eV and up to 0.2, and all three heats at saturation were 0.3 to 0.7 eV too high; no compound was checked."}, "notes": ["One atom of Ga took the place of one of Zn or Pd or La in a supercell of 69 atoms that repeats every 9.7 Å, and the atoms were relaxed in the fixed cell. Each of four unlike sites was calculated.", "An element's sites are numbered in the order in which the structure lists them."], "structure": {"cell": {"a": 9.713}, "sites": [["La", "12e", 0.3046, 0, 0], ["Pd", "2a", 0, 0, 0], ["Pd", "24h", 0, 0.3286, 0.3286], ["Zn", "8c", 0.25, 0.25, 0.25]], "relaxed_in": "r²SCAN", "starting_structure": "a calculated one from the Materials Project"}, "values": {"replaces": "Zn", "heat_of_solution_from_its_element_eV": -0.98, "chemical_potential_of_the_replaced_atom_for_that_heat_from_its_element_eV": -0.63, "heat_of_solution_at_saturation_eV": 0.0, "change_of_volume_Å3_per_solute_atom": 0.5}, "ground_state": {"method": "r²SCAN", "program": "dft", "energy_above_hull_meV_per_atom": 0, "magnetic_order": "none"}, "notes_on_the_results": {"notes": ["Its heat of solution on Zn is −0.98 eV, counted from α-Ga (space group Cmce), so dissolving it gives off heat. That is for the growth of the host that favours the solute most, with a chemical potential, counted from the element at 0 K, of −0.63 eV for Zn, in equilibrium with solid La₄Pd₁₂Zn (structure by analogy) and solid La₃Pd₅ (structure by analogy). The heat would be −0.39 eV on Pd2, −0.14 eV on Pd1 and 0.45 eV on La, in the growth that favours each. So those differences needn't be site preferences. The Ga prefers the site of Zn to that of Pd2 by 0.78 eV where the host is grown poorest in Zn, the site of Zn to that of Pd2 by 0.44 eV where it is poorest in Pd, and the site of Zn to that of Pd2 by 0.70 eV where it is poorest in La. At saturation the heat on Zn is 0.00 eV, with chemical potentials, counted from the elements at 0 K, of −0.98 eV for Ga and −0.63 eV for Zn, in equilibrium with solid La₄Pd₁₂Zn (structure by analogy), solid La₃Pd₅ (structure by analogy) and solid LaPd₂Ga from the Materials Project. That heat depends on how stable solid La₄Pd₁₂Zn and solid La₃Pd₅ really are, for which only a predicted structure was used. With little or no cost even then, it may dissolve far beyond the dilute limit, or form a compound that isn't listed.", "With the Ga on Zn, relaxing moves the nearest atoms: 6 Pd by 0.01 Å inwards. The Ga stays on the site, and as nearest neighbours has 6 Pd at 2.64 Å. By the cell's stress and the host's bulk modulus, each atom of Ga would swell the crystal by 0.5 Å³, or 2% of a mean atom's volume. This state has no moments, and no run started with one on the solute.", "On Pd2 the Ga would change the volume by +1.0 Å³, and has 4 Pd at 2.66 Å, 2 Zn at 2.67 Å and 2 La at 3.22 Å. On Pd1 it would change the volume by +5.1 Å³, and has 6 La at 3.01 Å. On La it would change the volume by −14.9 Å³, and has 9 Pd at 2.57 to 3.11 Å, 1 La at 3.46 Å and 4 Zn at 3.56 Å.", "No site between the atoms was calculated. Each cell was relaxed again after the Ga had been pushed 0.3 Å off its place, so that no symmetry could hold it. That gained no more than 0.02 eV. A lower form may still have been missed. Zero-point motion and the entropy of vibrations are left out."]}, "run_times": {"this_property": ["Choice of a supercell: 2 s on 16 vCPUs (AMD EPYC).", "r²SCAN single point, 11 runs: from 18 s (23 atoms, 300 k-points) to 3.1 min (69 atoms, 100 k-points) on 16 vCPUs (AMD EPYC), summing to 17 min.", "r²SCAN relaxation in a fixed cell, 12 runs (69 atoms, 16 k-points): from 32 s (4 steps) to 4.2 min (7 steps) on 16 vCPUs (AMD EPYC), summing to 19 min.", "Together these used 9.6 vCPU-hours.", "Its runs, timed or not, include those on the perfect crystal, but not any shared ones behind its elements' energies and its competing phases."]}}